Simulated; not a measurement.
{"formula": "Ba2Pt3RuO12", "space_group": "R-3m", "property": "band gap", "method": {"name": "HSE06, without phonons or spin–orbit coupling", "program": "dft", "known_error": "In our tests HSE06 and r²SCAN disagreed on which magnets are half-metals, as on Co₂MnSi and Co₂FeSi, and we have no test of one spin's gap against measurement."}, "notes": ["HSE06 exaggerates a metal's splitting of the spins, and can make a half-metal of one that really has no such gap, or no moments.", "The calculation keeps the crystal's symmetry, so it could miss a gap that needs orbitals or charges to order, or atoms to pair.", "Spin–orbit coupling, which is left out, can open a gap in a partly filled 4d or 5d shell.", "The remaining notes are on the crystal's structure and ground state.", "Without a U, r²SCAN can turn an insulating oxide or halide with moments into a metal.", "The magnetic orders were compared without spin–orbit coupling, which is strong on Ru, and can change which is lowest.", "r²SCAN can give a metal moments that are too large, or that the real one lacks, and can choose the wrong order."], "caution": "Some of these results are doubtful; see the notes after them.", "values": {"band_gap_eV": 0.0, "gap_of_one_spin_eV": 0.43}, "structure": {"cell": {"a": 7.026, "c": 17.47}, "sites": [["Ba", "6c", 0, 0, 0.3528], ["Pt", "9d", 0.5, 0, 0.5], ["Ru", "3a", 0, 0, 0], ["O", "18h", 0.13, 0.87, 0.9419], ["O", "18h", 0.1343, 0.8657, 0.2041]], "relaxed_in": "r²SCAN", "starting_structure": "a calculated one from the Alexandria database"}, "ground_state": {"method": "r²SCAN", "program": "dft", "energy_above_hull_meV_per_atom": 62, "band_gap_eV": 0.0, "band_gap_with_spin_orbit_eV": 0.0, "magnetic_order": "ferromagnetic"}, "notes_on_the_results": {"notes": ["It is a half-metal in HSE06: the majority spin has a gap of 0.43 eV, with the Fermi level about 0.3 eV above the gap's lower edge.", "HSE06's state is the lower of two that were found with the d or f orbitals filled differently, by 2 meV per atom.", "In r²SCAN it isn't a half-metal."]}, "run_times": {"this_property": ["HSE06 single point with band energies, 2 runs (18 atoms, 4×4×4 k-mesh, bands at 7 k-points, spin-polarised): 11 to 23 min each on 16 vCPUs (AMD EPYC).", "PBEsol+U single point, 6 runs (18 atoms, 2×2×2 k-mesh, spin-polarised): 14 to 20 s each on 4 vCPUs (AMD EPYC), summing to 1.8 min.", "PBEsol+U search for the lowest filling of the orbitals (18 atoms, 2×2×2 k-mesh, spin-polarised, light settings): 1.8 min on 4 vCPUs (AMD EPYC).", "Together these used 9.2 vCPU-hours."]}}